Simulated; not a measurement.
{"formula": "Fe5Al2", "space_group": "R-3m", "property": "electric field gradients and quadrupole couplings", "method": {"name": "r²SCAN", "program": "dft", "known_error": "In our tests on 74 crystals, none a known magnet or with a U, 83 quadrupole couplings lay typically 10% from the measured ones, but small ones can be far off, and in four salts with nearly degenerate d orbitals Fe's Mössbauer splittings were mostly 1.6 to 3 times too large."}, "notes": ["The gradients are for atoms at rest. Vzz is the tensor's principal value of largest size. A coupling is the size of eQVzz/h, for the isotope's tabulated quadrupole moment Q (Stone, IAEA, INDC(NDS)-0833, 2021). A site's number counts its element's sites in the structure's order.", "The gradients are those of the magnetic state, whose order, uneven filling of the orbitals or slight distortion can give a site a gradient or an asymmetry that the structure's symmetry forbids. Where it makes a site's atoms differ, the largest is given. An NQR line leaves out the hyperfine field of that order, which would split it.", "The remaining notes are on the crystal's structure and ground state.", "r²SCAN puts the magnetic metals Cr, Fe and Co too low in energy beside many of their compounds, so one that has been made can seem unstable, most of all where that element is among its competing phases.", "r²SCAN can give a metal moments that are too large, or that the real one lacks, and can choose the wrong order."], "caution": "Some of these results are doubtful; see the notes after them.", "values": {"sites": {"Fe1": {"Vzz_1e21_V_per_m2": 1.7, "asymmetry": 0.0}, "Fe2": {"Vzz_1e21_V_per_m2": -1.79, "asymmetry": 0.0}, "Fe3": {"Vzz_1e21_V_per_m2": -1.59, "asymmetry": 0.0}, "Al": {"Vzz_1e21_V_per_m2": 0.58, "asymmetry": 0.0, "Vzz_axis": "along c (along its bonds to Al and Fe)", "isotope": "27Al", "quadrupole_coupling_size_MHz": 2.07, "highest_NQR_line_MHz": 0.62}}}, "structure": {"cell": {"a": 4.098, "c": 17.592}, "sites": [["Fe", "3a", 0, 0, 0], ["Fe", "6c", 0, 0, 0.1472], ["Fe", "6c", 0, 0, 0.285], ["Al", "6c", 0, 0, 0.4249]], "relaxed_in": "r²SCAN", "starting_structure": "a guess, made by putting other elements into another crystal's structure, and relaxing or resizing it with learned potentials"}, "ground_state": {"method": "r²SCAN", "program": "dft", "energy_above_hull_meV_per_atom": 17, "magnetic_order": "ferromagnetic"}, "notes_on_the_results": {"notes": ["By Löwdin's projections, Al's p orbital along the axis of Vzz holds 0.88 electrons, and the two across it 0.96 each on average. These counts move charge from anions to cations, so they compare only between sites with like neighbours, and to about 0.03 electron. In our tests an imbalance of under 0.2 electron followed the gradient poorly.", "At Fe1, Fe2 and Fe3, a coarser mesh of k-points may change the gradient by up to a quarter, or by 0.04 × 10²¹ V/m² where it is small."]}, "run_times": {"this_property": ["r²SCAN single point with electric field gradients, 2 runs (7 atoms, spin-polarised): 19 s (2,560 k-points) and 42 s (5,324 k-points) on 16 vCPUs (AMD EPYC).", "r²SCAN single point (7 atoms, 1,323 k-points, spin-polarised): 53 s on 4 vCPUs (AMD EPYC).", "Together these used 20 vCPU-minutes."]}}